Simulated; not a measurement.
{"formula": "Na2ZrI6", "space_group": "R-3", "property": "one free layer's structure and bands, and the energy to peel it off the crystal", "method": {"name": "r²SCAN+rVV10, with HSE06 for the gap that is marked so", "program": "dft", "known_error": "In our tests its exfoliation energies lay within the wide scatter of measurements for three crystals and 35% under the one measurement for a fourth, the gaps of 11 monolayers were on average a fifth narrower than tunnelling spectra give on a substrate (which itself narrows them), and the ionisation energies of three dichalcogenides were within 0.15 eV of the usual values on a substrate, so that with the narrow gaps their affinities came out 0.4 to 0.6 eV too large, while wide-gap BN's ionisation energy was 1.5 eV too small. Those tests were all without HSE06."}, "notes": ["The layer's other figures leave out spin–orbit coupling.", "The shortest contact between the crystal's layers is I–I.", "The layer was relaxed with about 14 Å of vacuum between its images, keeping its symmetry, and wasn't tested for distortions or unstable vibrations. Its cell is converged to about 0.3% by its stress, with any steps made between relaxations in fixed cells.", "The space group and the ground state are the bulk crystal's, as are the sizes of the errors in the later notes, though their warnings about the method hold for the layer too.", "The remaining notes are on the crystal's structure and ground state.", "The gap of a halide in r²SCAN+rVV10 is typically 25 to 35% too narrow, by our tests.", "With spin–orbit coupling a gap in r²SCAN+rVV10 is usually too narrow, so it needn't be nearer the real one than the gap without."], "caution": "Some of these results are doubtful; see the notes after them.", "structure": {"free_layer": {"layer_group_in_its_standard_setting": "p-31m", "cell": {"a": 7.612, "b": 7.612, "gamma": 120.0}, "columns": ["element", "x", "y", "height_Å"], "atoms": [["Na", 0.3333, 0.6667, 0.0], ["Na", 0.6667, 0.3333, 0.0], ["Zr", 0.0, 0.0, 0.0], ["I", 0.0, 0.6953, -1.709], ["I", 0.3047, 0.3047, -1.709], ["I", 0.6953, 0.0, -1.709], ["I", 0.0, 0.3047, 1.709], ["I", 0.3047, 0.0, 1.709], ["I", 0.6953, 0.6953, 1.709]], "relaxed_in": "r²SCAN+rVV10"}, "bulk_crystal": {"cell": {"a": 7.599, "c": 20.29}, "sites": [["Na", "6c", 0, 0, 0.3282], ["Zr", "3a", 0, 0, 0], ["I", "18f", 0.011, 0.3107, 0.0842]], "relaxed_in": "r²SCAN+rVV10", "starting_structure": "a calculated one, made by putting other elements into a structure from the Materials Project or the Crystallography Open Database and relaxing it with the learned potential PET-OMat"}}, "values": {"exfoliation_energy_meV_per_Å2": 11.3, "exfoliation_energy_meV_per_atom": 63, "layer_band_gap_eV": 2.34, "layer_gap_is_direct": null, "layer_least_direct_gap_eV": 2.4, "layer_least_direct_gap_at": "Γ", "layer_band_gap_hse06_eV": 2.94, "layer_band_gap_with_spin_orbit_eV": 2.0, "layer_ionisation_energy_eV": 6.82, "layer_electron_affinity_eV": 4.48, "layer_magnetic_order": "none", "layer_thickness_between_outermost_nuclei_Å": 3.42, "layer_strain_when_freed_percent": 0.2, "layer_spacing_in_the_crystal_Å": 6.76, "shortest_contact_between_layers_Å": 4.17}, "ground_state": {"method": "r²SCAN+rVV10", "program": "dft", "energy_above_hull_meV_per_atom": 0, "magnetic_order": "none"}, "notes_on_the_results": {"notes": ["The layer's gap comes out indirect, with its valence top at Γ and its conduction bottom at M, but by under 0.1 eV, too little for the method to settle.", "In HSE06, by the DFT code, at the same positions and without spin–orbit coupling, the layer's gap is 2.94 eV, direct or nearly so. The crystal's gap in HSE06 is 2.64 eV.", "In the DFT code's r²SCAN+rVV10, the layer's gap is 2.00 eV with spin–orbit coupling and 2.34 eV without.", "The remaining notes are on the crystal's structure and ground state.", "Learned potentials relaxed some other structures of this formula and put them higher, and DFT didn't calculate them, so one may still be lower."]}, "run_times": {"this_property": ["r²SCAN+rVV10 single point, 11 runs (9 atoms): from 6 s (12 k-points, cell with vacuum) to 22 s (9 k-points, cell with vacuum) on 4 vCPUs, summing to 2.0 min.", "r²SCAN+rVV10 relaxation in a fixed cell, 3 runs (9 atoms, 9 k-points, cell with vacuum): from 13 s (4 steps) to 41 s (5 steps) on 4 vCPUs, summing to 89 s.", "r²SCAN+rVV10 single point with band energies, 4 runs (9 atoms, 9 k-points, cell with vacuum): from 11 s (bands at 38 k-points) to 26 s (bands at 30 k-points) on 16 vCPUs, summing to 64 s.", "HSE06 single point with band energies (9 atoms, 12 k-points, bands at 4 k-points, cell with vacuum): 53 s on 32 vCPUs (Intel Xeon).", "HSE06 single point with band energies (9 atoms, 3×3×3 k-mesh, bands at 1 k-point): 13 s on 16 vCPUs (AMD EPYC).", "r²SCAN+rVV10+SOC single point with band energies, 2 runs (9 atoms, 12 k-points, cell with vacuum): 10 s (bands at 9 k-points) and 15 s (with a search for the band edges over many further k-points) on 16 vCPUs (AMD EPYC).", "Together these used 69 vCPU-minutes."]}}